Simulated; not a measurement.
{"material": "amorphous SiO₂/largely crystalline HfO₂ with an oxide layer of 75% In and 25% Ti", "family": "dipole layers between amorphous silica and largely crystalline hafnia", "design": {"dopant": "In", "codopant": "Ti", "share": 25}, "added_cations_1e14_per_cm2": {"In": 5.44, "Ti": 1.81}, "method": "Learned potentials made this structure. NEP89 quenched the two films, and PET-MAD relaxed them, and then, with every mass set to 25 u, melted the middle of the stack at 5000 K, held it at 3200 K for 4.5 ps, cooled it to 1400 K in 9 ps and then to 100 K, and relaxed it. r²SCAN at 500 eV (PAW, Γ point, dipole correction) then relaxed it for up to 12 steps, towards 0.12 eV/Å. Atoms tagged 0 stayed where the potentials put them, and those tagged 2 moved as one body. The undoped stacks' and crystalline oxides' values were calculated beforehand in the DFT code, with the same PAW files. A threshold shift is the vacuum step of a blank, which is the same stack with a layer of HfO₂, less this stack's.", "check_against_measurements": "This method missed its check: for six elements, differences between mean shifts were 0.32 V off, where 0.25 was allowed and predicting no change gives 0.44. That supports a large change's direction, and not its size. The other quantities are unchecked. No measured shift was compared for In. Measured with Ti alone, in other stacks: about +0.25 V for 1 nm of its oxide (Maeng et al., Applied Physics Letters 96, 082905, 2010).", "limits": "There is no silicon channel, gate metal or fixed charge, and the layer was put at the interface by hand. The potentials have no explicit long-range electrostatics. PET-MAD's energies favour large dipoles more than r²SCAN's do, so it probably exaggerates differences between layers. The slab's free faces can set its gap. The melt's height is fixed by an assumed volume for each oxide, which the added thickness mostly repeats.", "note": "This is one small glass. Its step scatters from glass to glass by 0.6 to 1.2 V, depending on the layer, so only the mean of many is a prediction. A state's shares are as the DFT code divides it among the atoms, and another division would give other shares.", "zero_of_the_shifts": "The blank only adds HfO₂ to HfO₂, which should shift nothing, yet its vacuum step lies 0.26 ± 0.05 V from that of the stack with no layer, for an unknown cause. So the zero of these shifts is unsure by about that much, and those from the blank were mostly more negative than the measured ones. This layer's mean shift is negative from the blank and positive from the stack with no layer, so the calculation doesn't show which way it moves a threshold.", "threshold_shift_of_all_cells_V": {"mean": -0.043, "standard_error": 0.065, "cells": 127, "mean_from_the_stack_with_no_layer": 0.22}, "r2SCAN": {"vacuum_step_hafnia_less_silica_eV": -2.415, "slab_gap_eV": 3.407, "highest_filled_state_shares": {"O": 0.94, "Si": 0.0, "Hf": 0.05, "In": 0.01, "Ti": 0.0}, "lowest_empty_state_shares": {"O": 0.33, "Si": 0.02, "Hf": 0.04, "In": 0.13, "Ti": 0.48}, "threshold_shift_V": 0.029, "largest_force_left_eV_per_angstrom": 0.091, "dopants": {"In": {"effective_coordination_number": 4.83, "oxygen_bond_angstrom": 2.137, "share_of_its_oxygens_on_Si": 0.54, "share_of_its_oxygens_on_Hf": 0.64}, "Ti": {"effective_coordination_number": 4.12, "oxygen_bond_angstrom": 1.862, "share_of_its_oxygens_on_Si": 0.12, "share_of_its_oxygens_on_Hf": 0.62}}, "Si_O_Si_bridges": 40, "oxygens_on_one_Si": 16, "O_O_bonds": 0}, "structure_from_the_learned_potentials": {"cell_angstrom": [10.5, 10.5, 29.0], "elements": "O Si Si Si O O O Si O O O Si Si O Si O Si Si Si O Si O O Si O O O Si Si O O O O O Si O O Si O O Si O O O O Si O O Si O O O O Si O Si O O O Si Si O O Si O O O O O O O O Hf O O Hf O O O O Hf O O Hf Hf O Hf O O O Hf O Hf O O O O O Hf O Hf O O O Hf O O Hf O O Hf Hf O O Hf O O O O Hf Hf O O O O Hf O Hf O O Hf O O O Hf O O O Hf O Hf O O Hf O In O O O Ti O O O O O O Ti In O In In In In O O", "tags": "111000111110010001101110010110011100010110000011001010110000011100100001212122111212211222111112212121112212111121222211221111222212112222221121111111111111111111111", "positions_angstrom": [[5.839, 1.549, 10.274], [3.436, 3.799, 11.425], [6.298, 7.465, 9.264], [1.159, 3.825, 6.012], [6.919, 7.622, 6.027], [6.469, 1.469, 6.249], [8.386, 1.584, 10.947], [9.742, 1.124, 11.693], [0.692, 6.54, 13.784], [9.41, 0.043, 12.898], [3.432, 6.678, 13.443], [8.874, 3.632, 6.337], [10.361, 4.846, 8.512], [1.215, 1.775, 17.255], [3.841, 4.795, 5.815], [1.033, 4.197, 7.598], [7.846, 0.888, 6.926], [7.26, 0.775, 10.026], [3.776, 9.291, 10.113], [4.77, 3.497, 5.416], [7.772, 8.246, 14.514], [0.329, 0.553, 10.684], [2.451, 6.753, 15.842], [8.081, 8.376, 6.911], [1.217, 0.791, 8.248], [10.233, 2.458, 12.539], [1.856, 8.238, 7.429], [4.744, 5.673, 13.481], [0.954, 10.177, 9.471], [8.982, 2.022, 6.63], [10.392, 9.069, 8.881], [3.601, 2.188, 11.645], [4.928, 8.114, 9.975], [8.728, 5.712, 12.592], [2.26, 1.358, 7.146], [3.602, 4.779, 7.414], [3.718, 9.927, 8.639], [10.413, 2.467, 14.208], [2.317, 4.683, 5.223], [10.131, 4.248, 9.971], [4.867, 1.2, 11.574], [7.567, 8.204, 8.47], [1.594, 2.268, 5.997], [10.159, 4.002, 5.385], [4.715, 6.122, 5.494], [6.066, 3.047, 6.299], [4.485, 4.443, 12.49], [7.184, 9.834, 10.731], [0.318, 7.854, 7.905], [0.245, 6.421, 8.678], [2.112, 9.233, 10.243], [8.157, 9.908, 6.37], [1.996, 4.377, 11.724], [4.162, 3.597, 8.357], [1.15, 1.441, 14.557], [7.448, 6.644, 12.098], [7.372, 3.883, 5.775], [3.384, 2.216, 7.958], [7.768, 0.681, 8.512], [3.17, 9.232, 7.262], [5.41, 7.195, 6.504], [3.97, 4.044, 9.892], [7.124, 6.739, 10.514], [2.116, 7.153, 14.279], [5.585, 6.609, 8.019], [2.811, 0.039, 6.369], [4.255, 10.208, 11.334], [9.612, 7.793, 6.784], [8.996, 4.578, 7.66], [4.389, 8.449, 6.572], [5.712, 3.369, 7.871], [6.06, 6.378, 12.862], [4.116, 10.454, 23.348], [0.649, 9.603, 16.771], [5.589, 10.455, 21.963], [3.95, 10.29, 19.872], [2.824, 8.712, 23.721], [8.109, 6.953, 21.769], [6.304, 1.757, 16.668], [7.229, 8.715, 20.105], [6.543, 5.663, 16.662], [8.112, 3.454, 21.77], [9.933, 7.671, 19.076], [4.117, 3.454, 23.351], [6.701, 5.207, 22.255], [4.428, 8.448, 20.041], [2.54, 8.586, 16.922], [5.584, 6.956, 21.961], [0.018, 1.704, 23.771], [0.017, 8.706, 23.774], [8.082, 2.628, 16.535], [8.156, 4.472, 15.805], [8.16, 3.674, 19.647], [8.988, 2.442, 18.246], [1.594, 5.147, 20.186], [2.863, 10.455, 21.763], [5.264, 8.703, 23.776], [9.716, 10.457, 19.115], [9.368, 3.454, 23.352], [3.847, 0.558, 15.914], [1.45, 5.209, 22.249], [7.672, 9.874, 17.412], [9.26, 8.621, 15.057], [4.308, 4.471, 19.631], [1.454, 1.706, 22.248], [0.333, 6.958, 21.958], [9.449, 5.151, 19.379], [6.704, 1.704, 22.256], [6.819, 3.924, 17.971], [1.998, 8.774, 14.553], [5.657, 10.235, 16.493], [8.165, 6.903, 19.673], [5.588, 3.456, 21.964], [6.979, 5.274, 20.184], [1.453, 8.707, 22.247], [0.338, 10.456, 21.958], [0.015, 5.206, 23.774], [5.262, 5.206, 23.777], [5.516, 0.278, 18.572], [2.621, 3.469, 19.489], [9.366, 6.955, 23.351], [8.115, 10.448, 21.771], [2.25, 7.295, 18.429], [10.498, 4.066, 14.392], [2.41, 10.054, 18.642], [7.762, 10.485, 19.364], [2.861, 3.457, 21.767], [9.371, 10.452, 23.35], [8.075, 5.207, 23.725], [8.078, 1.707, 23.726], [9.576, 5.787, 14.924], [2.821, 5.211, 23.72], [4.804, 5.97, 17.554], [10.227, 6.43, 16.65], [6.702, 8.705, 22.254], [2.857, 6.964, 21.765], [0.336, 3.457, 21.959], [2.825, 1.708, 23.72], [4.114, 6.957, 23.349], [5.265, 1.704, 23.777], [0.669, 5.985, 18.54], [7.596, 6.781, 15.13], [8.075, 8.704, 23.727], [5.368, 2.447, 18.541], [5.761, 1.148, 12.925], [9.359, 8.547, 17.257], [4.07, 1.868, 19.962], [4.495, 8.717, 16.905], [6.997, 1.858, 20.03], [2.658, 1.94, 16.021], [7.84, 8.118, 12.863], [1.797, 4.508, 17.801], [7.511, 6.973, 17.782], [2.88, 3.415, 15.113], [9.159, 1.835, 15.032], [3.71, 2.821, 17.543], [0.843, 0.68, 18.596], [0.032, 4.687, 11.887], [1.363, 1.775, 20.025], [7.23, 10.288, 12.726], [0.304, 10.009, 14.627], [4.038, 6.532, 19.533], [3.367, 4.922, 16.424], [6.716, 9.448, 14.766], [5.124, 5.31, 15.038]]}, "structure_after_r2SCAN": {"cell_angstrom": [10.5, 10.5, 29.0], "elements": "O Si Si Si O O O Si O O O Si Si O Si O Si Si Si O Si O O Si O O O Si Si O O O O O Si O O Si O O Si O O O O Si O O Si O O O O Si O Si O O O Si Si O O Si O O O O O O O O Hf O O Hf O O O O Hf O O Hf Hf O Hf O O O Hf O Hf O O O O O Hf O Hf O O O Hf O O Hf O O Hf Hf O O Hf O O O O Hf Hf O O O O Hf O Hf O O Hf O O O Hf O O O Hf O Hf O O Hf O In O O O Ti O O O O O O Ti In O In In In In O O", "tags": "111000111110010001101110010110011100010110000011001010110000011100100001212122111212211222111112212121112212111121222211221111222212112222221121111111111111111111111", "positions_angstrom": [[5.765, 1.492, 10.226], [3.407, 3.687, 11.383], [6.295, 7.456, 9.241], [1.159, 3.825, 6.012], [6.919, 7.622, 6.027], [6.469, 1.469, 6.249], [8.306, 1.564, 10.917], [9.682, 1.113, 11.61], [0.548, 6.284, 13.476], [9.352, -0.036, 12.757], [3.308, 6.534, 13.206], [8.874, 3.632, 6.337], [10.361, 4.846, 8.512], [1.121, 1.581, 17.08], [3.841, 4.795, 5.815], [1.033, 4.197, 7.598], [7.846, 0.888, 6.926], [7.198, 0.749, 9.99], [3.769, 9.257, 10.101], [4.77, 3.497, 5.416], [7.638, 8.095, 14.354], [0.312, 0.58, 10.637], [2.255, 6.512, 15.578], [8.081, 8.376, 6.911], [1.217, 0.791, 8.248], [10.152, 2.436, 12.481], [1.856, 8.238, 7.429], [4.655, 5.59, 13.309], [0.952, 10.178, 9.456], [8.982, 2.022, 6.63], [10.392, 9.069, 8.881], [3.528, 2.078, 11.578], [4.919, 8.084, 9.96], [8.581, 5.555, 12.566], [2.26, 1.358, 7.146], [3.602, 4.779, 7.414], [3.718, 9.927, 8.639], [10.309, 2.327, 14.133], [2.317, 4.683, 5.223], [10.141, 4.25, 9.972], [4.83, 1.139, 11.545], [7.567, 8.204, 8.47], [1.594, 2.268, 5.997], [10.159, 4.002, 5.385], [4.715, 6.122, 5.494], [6.066, 3.047, 6.299], [4.516, 4.292, 12.401], [7.128, 9.79, 10.66], [0.318, 7.854, 7.905], [0.245, 6.421, 8.678], [2.103, 9.231, 10.239], [8.157, 9.908, 6.37], [1.994, 4.273, 11.747], [4.162, 3.597, 8.357], [1.027, 1.264, 14.419], [7.366, 6.534, 12.006], [7.372, 3.883, 5.775], [3.384, 2.216, 7.958], [7.768, 0.681, 8.512], [3.17, 9.232, 7.262], [5.41, 7.195, 6.504], [3.943, 4.02, 9.881], [7.105, 6.632, 10.422], [1.956, 6.931, 14.018], [5.585, 6.609, 8.019], [2.811, 0.039, 6.369], [4.26, 10.124, 11.356], [9.612, 7.793, 6.784], [8.996, 4.578, 7.66], [4.389, 8.449, 6.572], [5.712, 3.369, 7.871], [5.93, 6.376, 12.718], [3.878, 10.181, 23.084], [0.518, 9.433, 16.553], [5.35, 10.182, 21.699], [3.754, 10.039, 19.647], [2.585, 8.438, 23.456], [7.87, 6.68, 21.505], [6.112, 1.509, 16.456], [7.034, 8.459, 19.852], [6.353, 5.479, 16.464], [7.873, 3.181, 21.506], [9.76, 7.435, 18.884], [3.878, 3.181, 23.087], [6.462, 4.934, 21.991], [4.249, 8.202, 19.826], [2.362, 8.345, 16.674], [5.345, 6.682, 21.697], [-0.221, 1.431, 23.507], [-0.222, 8.432, 23.51], [7.86, 2.437, 16.306], [7.95, 4.294, 15.584], [7.953, 3.435, 19.396], [8.793, 2.226, 17.985], [1.334, 4.85, 19.921], [2.624, 10.182, 21.498], [5.026, 8.43, 23.512], [9.494, 10.202, 18.787], [9.13, 3.181, 23.087], [3.676, 0.322, 15.696], [1.211, 4.936, 21.985], [7.458, 9.61, 17.177], [9.103, 8.51, 14.905], [4.041, 4.226, 19.395], [1.215, 1.433, 21.984], [0.094, 6.685, 21.694], [9.234, 4.906, 19.104], [6.465, 1.431, 21.992], [6.617, 3.688, 17.723], [1.797, 8.539, 14.314], [5.48, 9.99, 16.28], [7.98, 6.65, 19.431], [5.35, 3.182, 21.7], [6.761, 5.022, 19.922], [1.214, 8.434, 21.983], [0.099, 10.183, 21.694], [-0.224, 4.933, 23.51], [5.023, 4.933, 23.513], [5.327, 0.017, 18.351], [2.382, 3.196, 19.196], [9.128, 6.682, 23.087], [7.876, 10.175, 21.506], [2.061, 7.051, 18.178], [10.428, 3.887, 14.493], [2.239, 9.787, 18.407], [7.532, 10.233, 19.116], [2.622, 3.184, 21.503], [9.132, 10.179, 23.086], [7.836, 4.934, 23.46], [7.839, 1.434, 23.462], [9.364, 5.571, 14.742], [2.582, 4.938, 23.456], [4.609, 5.747, 17.358], [10.035, 6.299, 16.427], [6.463, 8.432, 21.99], [2.618, 6.691, 21.501], [0.097, 3.184, 21.694], [2.586, 1.435, 23.456], [3.875, 6.684, 23.085], [5.026, 1.431, 23.513], [0.473, 5.748, 18.292], [7.431, 6.643, 14.976], [7.836, 8.431, 23.463], [5.167, 2.208, 18.292], [5.754, 1.136, 12.874], [9.224, 8.388, 17.087], [3.847, 1.614, 19.69], [4.308, 8.464, 16.643], [6.788, 1.608, 19.774], [2.539, 1.732, 15.764], [7.799, 8.004, 12.716], [1.58, 4.286, 17.506], [7.312, 6.766, 17.58], [2.852, 3.181, 14.844], [9.025, 1.652, 14.877], [3.537, 2.639, 17.293], [0.672, 0.413, 18.319], [0.061, 4.72, 11.86], [1.141, 1.488, 19.785], [7.178, 10.214, 12.643], [0.169, 9.837, 14.415], [3.854, 6.29, 19.297], [3.191, 4.71, 16.188], [6.543, 9.273, 14.562], [4.979, 5.22, 14.863]]}, "run_times": ["melt and quench of 2 cells with the learned potential PET-MAD, 64 runs (165 atoms): 2,012 to 5,506 s each on 4 vCPUs (AMD EPYC, Intel Xeon).", "r²SCAN relaxation, 127 runs (165 atoms): 102 to 1,129 s each on 16 vCPUs (AMD EPYC, Intel Xeon).", "HSE06 single point, 4 runs (165 atoms): 474 to 1,427 s each on 16 vCPUs (AMD EPYC, Intel Xeon)."]}